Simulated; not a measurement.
{"formula": "RuS3Cl8", "space_group": "P-1", "property": "orbital make-up of the electronic states", "method": {"name": "r²SCAN+rVV10, with Löwdin's projections of the states", "program": "our DFT code", "known_error": "In our tests on 61 crystals, our DFT code and VASP agreed within 0.05 eV on a centre and 1 point on a share nine times in ten, but another choice of orbitals often changes a share by 10 to 60% of itself, and typically moves a centre by 0.1 eV, or by 0.3 for an early metal's d and 0.7 for a metal's p."}, "notes": ["Our DFT code projects the states on free atoms' orbitals, made orthogonal by Löwdin's method, and our own script averages over energy, so counts and shares are approximate.", "A shell's centre is the mean energy of the middle 80% of its filled states, over all its element's atoms, and its marks are the means around their 10% and 90% points. Its count includes its share of the bonds, so a formally empty shell has one too.", "Energies are from the valence-band top, and states are counted down to −12 eV, or −17 for S 3p and Cl 3p. A shell may have gaps between its marks, so its centre is a mean and needn't be a level. Weight in a distant band can pull a mark far out, and the centre too.", "The shares of the highest filled and the lowest empty state are means over any states that are degenerate with them. Those within 0.3 eV can differ, since a flatter band nearby can outweigh that state.", "The rest of the states lies in shells that aren't named, such as most elements' outer s, or in no orbital, as between the atoms. Most metals' empty p shells aren't projected on, so their neighbours' counts and shares take in part of that weight.", "The remaining notes are on the crystal's structure and ground state.", "In a crystal of molecules, the gap in r²SCAN+rVV10 was typically 35 to 45% narrower than by G₀W₀ in our tests."], "structure": {"cell": {"a": 7.679, "b": 7.937, "c": 10.717, "alpha": 104.33, "beta": 98.06, "gamma": 108.21}, "sites": [["Ru", "2i", 0.1142, 0.1618, 0.17], ["S", "2i", 0.0246, 0.3831, 0.2832], ["S", "2i", 0.3273, 0.3466, 0.0892], ["S", "2i", 0.333, 0.2042, 0.3451], ["Cl", "2i", 0.0361, 0.5785, 0.1864], ["Cl", "2i", 0.1218, 0.8733, 0.0282], ["Cl", "2i", 0.142, 0.0382, 0.7694], ["Cl", "2i", 0.2157, 0.5552, 0.4604], ["Cl", "2i", 0.2253, 0.0876, 0.4832], ["Cl", "2i", 0.4977, 0.0526, 0.2912], ["Cl", "2i", 0.4736, 0.7623, 0.964], ["Cl", "2i", 0.5084, 0.5758, 0.2436]], "relaxed_in": "r²SCAN+rVV10", "starting_structure": "a calculated one from the Materials Project"}, "values": {"filled_shells": {"Ru 4d": {"electrons_per_atom": 6.9, "centre_eV": -1.96, "lower_mark_eV": -5.5, "upper_mark_eV": -0.1}, "S 3p": {"electrons_per_atom": 3.6, "centre_eV": null, "lower_mark_eV": null, "upper_mark_eV": -1.0}, "Cl 3p": {"electrons_per_atom": 5.2, "centre_eV": -2.83, "lower_mark_eV": -6.0, "upper_mark_eV": -0.8}}, "shares_within_0.3_eV_of_the_valence_band_top_percent": {"Cl 3p": 49, "Ru 4d": 41, "S 3p": 5, "the rest": 4}, "shares_within_0.3_eV_of_the_conduction_band_bottom_percent": {"Cl 3p": 39, "S 3p": 37, "Ru 4d": 10, "the rest": 14}, "shares_of_the_highest_filled_state_percent": {"Cl 3p": 50, "Ru 4d": 41, "S 3p": 4, "the rest": 4}, "shares_of_the_lowest_empty_state_percent": {"Cl 3p": 38, "S 3p": 35, "Ru 4d": 12, "the rest": 15}}, "ground_state": {"method": "r²SCAN+rVV10", "program": "our DFT code", "energy_above_hull_meV_per_atom": 0, "magnetic_order": "none"}, "notes_on_the_results": {"notes": ["Part of S 3p lies far down, among the s bands, which pull its lower mark down to −9.3 eV, and can pull its centre too, which comes out at −4.92 eV, so neither is given as a value."]}, "run_times": {"this_property": ["Our DFT code, r²SCAN+rVV10 single point with density of states (24 atoms, 48 k-points, 384-point k-mesh for the density of states): 2.3 min on 16 vCPUs (Intel Xeon)."]}}